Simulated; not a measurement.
{"formula": "LiTlNd2Mo4O16", "space_group": "C2/c", "property": "point defect", "of": {"defect": "V on Li's site"}, "method": {"name": "r²SCAN supercell at one k-point, searched from several starting structures in PBEsol, corrected for its size, and set against HSE06's band edges", "program": "VASP 6.6.1, with our DFT code for the band edges and the permittivity, and pydefect 0.10.1 for the correction", "known_error": "Twenty-nine levels of Ti to Cu, nearly all in tetrahedral semiconductors, were 0.2 eV from measured ones on average, but both in gaps of over 3.5 eV were 0.8 too high; formation energies were 0.5 eV off for Schottky and Frenkel pairs, nearly all in halides, and a like calculation of neutral oxygen vacancies was 0.8 eV off."}, "notes": ["Charges from +4 to −4 were calculated, in a supercell of 144 atoms whose images lie 10.3 Å apart. There, at one mean-value k-point, away from Γ, VASP relaxed 52 defect structures with PBEsol, and then, with r²SCAN, the best at each charge that the defect held. A relaxation stops, often at its first step in the second functional, once it is predicted to gain under 4 meV more in the first or 8 meV in the second, and that gain is counted. One that runs out of steps may have up to 50 meV left. The size correction (after Kumagai and Oba) uses a static permittivity of 11.8 to 16.1 by axis.", "Only the nearest neighbours are listed, so longer bonds may be left out.", "The remaining notes are on the crystal's structure and ground state.", "Nd is calculated as trivalent, with its 4f electrons held in the core, so their moment and levels are left out. Its PAW file is pslibrary's, regenerated with an added f projector that was set by agreement with VASP.", "The gap in r²SCAN is usually too narrow, but the 4f levels that are left out, above all Pr's and Tb's, can really lie inside a wide gap, and make the real one narrower still.", "The ground state's values with spin–orbit coupling are our DFT code's without it, plus the changes that VASP finds in r²SCAN, since our DFT code can't add it with our PAW files that hold 4f electrons in the core."], "caution": "Some of these results are doubtful; see the notes after them.", "values": {"stable_charges": null, "transition_levels": null, "formation_energy_with_fermi_level_at_valence_band_top_eV": null, "formation_energy_with_fermi_level_in_mid_gap_eV": null}, "structure": {"cell": {"a": 5.331, "b": 12.956, "c": 19.656, "beta": 93.43}, "sites": [["Li", "4e", 0, 0.1848, 0.25], ["Tl", "4e", 0, 0.4649, 0.25], ["Nd", "8f", -0.0001, 0.3536, 0.0337], ["Mo", "8f", 0.0127, 0.2474, 0.6495], ["Mo", "8f", 0.0168, 0.0621, 0.0929], ["O", "8f", 0.1024, 0.0936, 0.3298], ["O", "8f", 0.1263, 0.3635, 0.8296], ["O", "8f", 0.1509, 0.1658, 0.0431], ["O", "8f", 0.1704, 0.2611, 0.5694], ["O", "8f", 0.2222, 0.044, 0.6022], ["O", "8f", 0.231, 0.2119, 0.715], ["O", "8f", 0.235, 0.1561, 0.8651], ["O", "8f", 0.2452, 0.4802, 0.5401]], "relaxed_in": "r²SCAN", "starting_structure": "a calculated one from the Materials Project"}, "ground_state": {"method": "r²SCAN", "program": "our DFT code", "energy_above_hull_meV_per_atom": 0, "magnetic_order_without_4f_moments": "none"}, "notes_on_the_results": {"notes": ["The band edges are HSE06's, by our DFT code, 3.8 eV apart. Aligned by the mean electrostatic potential, HSE06's valence-band top lies 0.39 eV below r²SCAN's, and its conduction-band bottom 0.38 eV above r²SCAN's, whose gap is 3.05 eV with the supercell's settings. These values leave out spin–orbit coupling, which hardly changes the ground state's gap. The 4f electrons of Nd are held in the core, so any band edge, level or trapping that they would bring is left out. Unless it is said below, a deep level stays put while those edges move, so its depth changes by that edge's shift.", "The defect's levels aren't settled, since at a charge of +4 and +2 a run didn't finish or didn't settle.", "The study goes on without counting those runs of the defect, so none of the numbers below is settled. As the Fermi level rises through the gap, the defect's charge goes from +4 to +3, then +2, then +1, then 0, then −1, then −2, then −3. (+4/+3) lies 0.31 eV above the valence-band top and 3.51 eV below the conduction-band bottom. (+3/+2) lies 1.11 eV above the valence-band top and 2.71 eV below the conduction-band bottom. (+2/+1) lies 2.19 eV above the valence-band top and 1.62 eV below the conduction-band bottom. (+1/0) lies 3.17 eV above the valence-band top and 0.65 eV below the conduction-band bottom. (0/−1) lies 3.25 eV above the valence-band top and 0.56 eV below the conduction-band bottom. (−1/−2) lies 3.69 eV above the valence-band top and 0.12 eV below the conduction-band bottom. (−2/−3) lies 3.72 eV above the valence-band top and 0.09 eV below the conduction-band bottom.", "At a charge of +4, it has 5 O at 1.73 to 1.94 Å, where Li had 4 O at 2.01 to 2.05 Å, and lies 0.4 Å off the site. At a charge of +3, with one unpaired electron and 83% of the atoms' spin on one V, it has 6 O at 1.81 to 2.19 Å, where Li had 4 O at 2.01 to 2.05 Å. At a charge of +2, with two unpaired electrons and 88% of the atoms' spin on one V, it has 6 O at 1.96 to 2.13 Å, where Li had 4 O at 2.01 to 2.05 Å. At a charge of +1, with three unpaired electrons and 78% of the atoms' spin on one V, it has 6 O at 2.03 to 2.18 Å, where Li had 4 O at 2.01 to 2.05 Å. At a charge of 0, with four unpaired electrons and 57% of the atoms' spin on one V, it has 6 O at 1.99 to 2.15 Å, where Li had 4 O at 2.01 to 2.05 Å.", "Formation energy, not settled: 0.74 eV with the Fermi level in mid-gap (−4.49 eV at the valence-band top and 1.52 eV at the conduction-band bottom), under the conditions of growth that favour the defect most, with chemical potentials, counted from the elements at 0 K, of −3.82 eV for V and −2.87 eV for Li, in equilibrium with solid TlNdMo₂O₈ from the Materials Project, solid MoO₂ from the Materials Project and solid NdVO₄ from the Materials Project. Where the energy is below zero, the defect would form until it had moved the Fermi level.", "At a charge of +1 the defect can capture a hole from the valence-band top, which frees 2.19 eV. Its luminescence isn't settled, since its levels aren't, so these numbers are only for information. The atoms then move, by 2.8 amu^½ Å in mass-weighted distance, and give 0.54 eV to phonons, so the emission peaks at 1.65 eV. Of that relaxation, 0.14 eV is the correction for the cell's size, mostly for the ions' polarisation beyond it. The motion and its forces are only those within the cell. By the forces that set off that motion, the phonons' mean energy is 79 meV, and so the Huang–Rhys factor is 6.9. That makes the band 0.49 eV wide at half its height in the cold, and 0.51 eV at 300 K. The two states' parabolas cross 1.3 eV up, which is the classical barrier to capture without light. Any error in HSE06's gap passes into these energies.", "At a charge of +4 and +2 at least one starting structure didn't settle, or rearranged the whole cell, and is left out. Where V has a partly filled d or f shell, its levels are less sure, since r²SCAN misplaces such a shell. The spin isn't settled, since with two unpaired electrons the charge of −2 lies only about 0.02 eV higher than with four; and with three unpaired electrons the charge of −3 lies only about 0.03 eV higher than with five. That near the conduction-band bottom, and at so high a charge, (−1/−2) and (−2/−3) may not lie in the gap at all, given the error of the correction for the cell's size."]}, "run_times": {"this_property": ["Our DFT code, r²SCAN single point, 2 runs (48 atoms): 14 s (20 k-points) and 26 s (75 k-points) on 16 vCPUs (Intel Xeon).", "Our DFT code, HSE06 single point with band energies (48 atoms, 12 k-points, bands at 2 k-points): 4.5 min on 32 vCPUs (Intel Xeon).", "Our DFT code, r²SCAN single point with band energies (48 atoms, 45 k-points, bands at 4 k-points): 31 s on 16 vCPUs (Intel Xeon).", "Our DFT code, r²SCAN DFPT Γ-point phonons, permittivity and Born charges with their ground state (48 atoms, 20 k-points, 72-point k-mesh for the field's response in a reduced basis): 1.8 h on 16 vCPUs (Intel Xeon).", "pydefect, finite-size charge corrections, 56 runs: 2 to 4 s each on 4 vCPUs, summing to 2.1 min.", "Its runs, timed or not, include those on the perfect crystal, and any on an element, but not those behind its hull of competing phases."]}}